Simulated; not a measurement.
{"formula": "EuZrSi3O9", "space_group": "P-6c2", "property": "electric field gradients and quadrupole couplings", "method": {"name": "r²SCAN", "program": "dft", "known_error": "In our tests on 74 crystals, none a known magnet or with a U, 83 quadrupole couplings lay typically 10% from the measured ones, but small ones can be far off, and in four salts with nearly degenerate d orbitals Fe's Mössbauer splittings were mostly 1.6 to 3 times too large."}, "notes": ["The gradients are for atoms at rest. Vzz is the tensor's principal value of largest size. A coupling is the size of eQVzz/h, for the isotope's tabulated quadrupole moment Q (Stone, IAEA, INDC(NDS)-0833, 2021). A site's number counts its element's sites in the structure's order.", "Spin–orbit coupling is left out, which can move the gradients at and beside Eu. In our tests it moved some heavy elements' by next to nothing, and Bi's in Bi₂Se₃ by over half.", "We haven't compared a gradient at Eu with measurement, so the known error doesn't cover it.", "The gradients are those of the magnetic state, whose order, uneven filling of the orbitals or slight distortion can give a site a gradient or an asymmetry that the structure's symmetry forbids. Where it makes a site's atoms differ, the largest is given. An NQR line leaves out the hyperfine field of that order, which would split it.", "The remaining notes are on the crystal's structure and ground state.", "r²SCAN can make the volume of a compound of divalent Eu 5% too small.", "r²SCAN puts europium's filled 4f states too high, so the real gap may be much wider than r²SCAN's.", "r²SCAN can choose the wrong magnetic order, or give one to a crystal that really has none."], "caution": "The crystal's structure or ground state is in some doubt; see the notes after the results.", "values": {"sites": {"Eu": {"Vzz_1e21_V_per_m2": 14.5, "asymmetry": 0.0, "isotope": "151Eu", "quadrupole_coupling_size_MHz": 318, "highest_NQR_line_MHz": 95.3}, "Zr": {"Vzz_1e21_V_per_m2": 0.77, "asymmetry": 0.0, "isotope": "91Zr", "quadrupole_coupling_size_MHz": 3.26, "highest_NQR_line_MHz": 0.977}, "Si": {"Vzz_1e21_V_per_m2": 2.31, "asymmetry": 0.57}, "O1": {"Vzz_1e21_V_per_m2": 8.05, "asymmetry": 0.28, "Vzz_axis": "at right angles to c", "isotope": "17O", "quadrupole_coupling_size_MHz": 4.98, "highest_NQR_line_MHz": 1.47}, "O2": {"Vzz_1e21_V_per_m2": 4.65, "asymmetry": 0.52, "Vzz_axis": "towards a neighbouring Si", "isotope": "17O", "quadrupole_coupling_size_MHz": 2.88, "highest_NQR_line_MHz": 0.824}}}, "structure": {"cell": {"a": 6.62, "c": 10.076}, "sites": [["Eu", "2a", 0, 0, 0], ["Zr", "2c", "1/3", "2/3", 0], ["Si", "6k", 0.4311, 0.0533, 0.25], ["O", "6k", 0.4203, 0.2941, 0.25], ["O", "12l", 0.0866, 0.3904, 0.1161]], "relaxed_in": "r²SCAN", "starting_structure": "a guess, made by putting other elements into another crystal's structure, and relaxing or resizing it with learned potentials"}, "ground_state": {"method": "r²SCAN", "program": "dft", "energy_above_hull_meV_per_atom": 12, "magnetic_order": "ferromagnetic", "kind_of_order_is_decided_in_this_method": false}, "notes_on_the_results": {"notes": ["By Löwdin's projections, O1's p orbital along the axis of Vzz holds 1.59 electrons, and the two across it 1.80 each on average; O2's p orbital along the axis of Vzz holds 1.63 electrons, and the two across it 1.75 each on average. These counts move charge from anions to cations, so they compare only between sites with like neighbours, and to about 0.03 electron. In our tests such counts followed large changes of a gradient, but not always those of about 10%.", "The remaining notes are on the crystal's structure and ground state.", "The magnetic order is undecided, since the lowest states are too close to rank with confidence.", "The gap depends on the order: in r²SCAN and on the same k-points, another state, with opposed spins and no net moment, has a gap that is 0.07 eV wider."]}, "run_times": {"this_property": ["r²SCAN single point with electric field gradients (28 atoms, 144 k-points, spin-polarised): 56 s on 16 vCPUs (Intel Xeon).", "r²SCAN single point (28 atoms, 144 k-points, spin-polarised): 82 s on 16 vCPUs (Intel Xeon).", "Together these used 37 vCPU-minutes."]}}